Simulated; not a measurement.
{"formula": "RbNaO", "space_group": "P4/nmm", "property": "Seebeck coefficient against doping and temperature", "of": {"carriers": "holes"}, "method": {"name": "Boltzmann equation at a constant relaxation time, on HSE06's bands with spin–orbit coupling, as our own script fitted them to its levels and r²SCAN's", "program": "The DFT code and BoltzTraP2 26.3.1", "known_error": "In our only tests with gaps over 1 eV in r²SCAN, on three oxides and TiCoSb, whose gaps reach 2.2 eV, it fell short of all 14 measured coefficients, typically by a third."}, "notes": ["BoltzTraP2 interpolated the bands from 103 k-points that symmetry leaves distinct, and misses further points near the edges by about 3 meV.", "Each mass is that of one parabolic band with as many holes and the same conductivity or Seebeck coefficient.", "The values without an axis are for grains of all orientations side by side.", "While one sign of carrier conducts, the coefficient depends on how the relaxation time changes with energy, and not on its length. The second set of values has scattering in proportion to the density of states, which in doped crystals missed measurements by more, nearly always falling short, and sometimes had the wrong sign.", "Doping only moves the Fermi level in the static crystal's bands, which is crude at 10²¹ per cm³. Phonon drag and polarons are left out, and whether the crystal can be so doped or so heated isn't calculated.", "The remaining notes are on the crystal's structure and ground state.", "The gap in r²SCAN is typically 20 to 30% too narrow, by our tests."], "caution": "Some of these results are doubtful; see the notes after them.", "values": {"net_doping_per_cm3": [1e+18, 1e+19, 1e+20, 1e+21], "seebeck_coefficient_microvolt_per_K": {"300 K": [709, 511, 321, 163], "600 K": [850, 652, 455, 266], "900 K": [908, 710, 512, 317]}, "seebeck_coefficient_with_scattering_by_density_of_states_microvolt_per_K": {"300 K": [587, 390, 203, 62], "600 K": [730, 532, 336, 154], "900 K": [813, 615, 417, 226]}, "seebeck_coefficient_by_axis_microvolt_per_K": {"a": {"300 K": [711, 513, 324, 167], "600 K": [852, 654, 456, 267], "900 K": [908, 710, 512, 316]}, "c": {"300 K": [701, 504, 311, 150], "600 K": [844, 646, 449, 262], "900 K": [909, 710, 513, 318]}}, "conductivity_over_relaxation_time_1e18_per_ohm_m_s": {"300 K": [0.0072, 0.072, 0.7, 6.2], "600 K": [0.0047, 0.047, 0.46, 4.3], "900 K": [0.0034, 0.034, 0.34, 3.3]}, "conductivity_over_relaxation_time_by_axis_1e18_per_ohm_m_s": {"a": {"300 K": [0.0083, 0.083, 0.81, 7.3], "600 K": [0.0055, 0.055, 0.54, 5.1], "900 K": [0.0041, 0.041, 0.41, 3.9]}, "c": {"300 K": [0.005, 0.05, 0.49, 4.1], "600 K": [0.003, 0.03, 0.3, 2.8], "900 K": [0.0022, 0.022, 0.22, 2.1]}}, "fermi_level_below_the_valence_band_top_eV": {"300 K": [-0.14, -0.08, -0.01, 0.06], "600 K": [-0.36, -0.24, -0.12, 0.0], "900 K": [-0.62, -0.44, -0.26, -0.08]}, "conductivity_mass_in_electron_masses": {"300 K": [3.9, 3.9, 4.0, 4.5], "600 K": [6.0, 6.0, 6.1, 6.5], "900 K": [8.2, 8.2, 8.2, 8.5]}, "seebeck_mass_in_electron_masses": {"300 K": [5.3, 5.3, 5.6, 6.9], "600 K": [7.9, 7.9, 8.0, 8.4], "900 K": [8.3, 8.3, 8.3, 8.4]}, "highest_power_factor_over_relaxation_time_1e10_W_per_m_K2_s": {"300 K": 17, "600 K": 31, "900 K": 33}, "doping_at_that_power_factor_per_cm3": {"300 K": 1e+21, "600 K": 1e+21, "900 K": 1e+21}, "seebeck_coefficient_at_that_power_factor_microvolt_per_K": {"300 K": 163, "600 K": 266, "900 K": 317}, "gap_of_these_bands_eV": 3.66}, "structure": {"origin_choice": 2, "cell": {"a": 4.05, "c": 6.498}, "sites": [["Rb", "2c", 0.25, 0.25, 0.357], ["Na", "2a", 0.75, 0.25, 0], ["O", "2c", 0.25, 0.25, 0.8063]], "relaxed_in": "r²SCAN", "starting_structure": "a calculated one from the Materials Project"}, "ground_state": {"method": "r²SCAN", "program": "dft", "energy_above_hull_meV_per_atom": 0, "magnetic_order": "none"}, "notes_on_the_results": {"notes": ["The bands are r²SCAN's, corrected by a fit to HSE06's own levels at 59 k-points. Near the edges the fit misses a point that is left out of it by about 2 meV, on average.", "The bands have a gap of 3.66 eV, against a gap of 2.90 eV in r²SCAN with spin–orbit coupling.", "Within 0.3 eV of their top, the valence bands have maxima at Z (one valley), at Z (one valley, 0.04 eV lower), at a point near k = (0.28, 0, 0) (4 valleys, 0.11 eV lower), at a point near k = (0.5, 0.14, 0) (4 valleys, 0.22 eV lower) and further off at other points. Here k is in the reciprocal axes of the conventional cell. Valleys with a barrier of under 15 meV between them count as one.", "The highest power factor is sought among the dopings of 10¹⁷ to 10²¹ per cm³ that give the coefficient the carriers' own sign, and leave the Fermi level within 0.5 eV of the gap. At 300, 600 and 900 K it is still rising at one of those limits.", "The remaining notes are on the crystal's structure and ground state.", "Learned potentials relaxed some other structures of this formula and put them higher, and DFT didn't calculate them, so one may still be lower."]}, "run_times": {"this_property": ["r²SCAN+SOC single point with band energies, 2 runs (6 atoms, 96 k-points): 7 s (bands at 50 k-points) and 11 s (bands at 72 k-points) on 16 vCPUs (Intel Xeon).", "r²SCAN+SOC single point with band energies, 2 runs (6 atoms, 96 k-points): 14 s (bands at 12 k-points) and 16 s (bands at 17 k-points) on 4 vCPUs (Intel Xeon).", "Gaussian-process model of a hybrid's correction to the bands, 3 runs: 2 s each on 4 vCPUs (AMD EPYC), summing to 6 s.", "HSE06+SOC single point with band energies, 2 runs (6 atoms, 75 k-points, light settings): 43 s (bands at 27 k-points) and 55 s (bands at 20 k-points) on 16 vCPUs (Intel Xeon).", "BoltzTraP2, band interpolation and Boltzmann transport (6 atoms, 8 bands, 103 irreducible k-points): 7 s on 4 vCPUs (AMD EPYC).", "BoltzTraP2, band interpolation and search for valleys (6 atoms, 8 bands, 103 irreducible k-points): 4 s on 4 vCPUs (AMD EPYC).", "Together these used 34 vCPU-minutes."]}}